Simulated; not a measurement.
{"material": "rock-salt MgO with 1 Hf for Mg and 1 Mg vacancy in 16 formula units, in the lowest arrangement found, stress-free", "wanted": "its permittivity, soft modes and gap, as a capacitor's dielectric", "series": ["rock-salt MgO with 1 M for Mg and 1 Mg vacancy in 16 formula units, in the lowest arrangement found, stress-free: M changes", "rock-salt MgO with n times 1 Hf for Mg and 1 Mg vacancy, in the lowest arrangement found, stress-free: the share changes"], "method": "Plane-wave PAW DFT in VASP 6.6.1 (a patched build, r10), at 0 K and without spin, in a neutral periodic cell, Mg₁₄HfO₁₆. It has a cutoff of 600 eV, mostly the GW potentials, a correction for Pulay stress, and 16 k-points, moved a quarter of a step off Γ. The learned potential PET-MAD relaxed all 2 distinct arrangements of the added and missing atoms. It then searched for distortions from 35 shaken starts, and PBEsol relaxed its lowest 2 minima and went on from the lowest. Each functional relaxed the atoms and the lattice itself, and went on downhill wherever a vibration at Γ was unstable, alone or with a strain, whose stiffness was taken from the learned potential. So only distortions with this cell's period were tried. Force constants are by central differences: along all 90 directions in PBEsol, and along the soft and polar ones (6 in r²SCAN+rVV10 and 6 in the LDA) in the others, with PBEsol's between the rest. Optical permittivities and Born charges are by perturbation theory, which VASP doesn't have for meta-GGAs. So each permittivity that is labelled r²SCAN+rVV10 has that functional's structure and forces, but PBEsol's optical part and Born charges on that structure. For fields of 1 MV/cm, the atoms are relaxed at fixed strain under the field's forces on their zero-field Born charges, with the symmetry that the field leaves. Gaps are on a finer mesh through Γ. A hybrid's is for the r²SCAN+rVV10 structure, as PBEsol's gap there plus the hybrid's change from it on a coarse mesh. The dielectric-dependent hybrid is PBE0 with its share of exact exchange set to 1 over PBEsol's mean optical permittivity there.", "definitions": "Permittivities are relative and at fixed strain, for one domain with classical ions at 0 K, and have no part from moving walls, hopping defects or carriers. a, b and c are the conventional axes of the ideal rock-salt structure, as this cell deforms them. Where it shears them, values along a, b and c are along the three perpendicular directions that lie nearest to them. A mean is a third of the trace. A numerical range is for every force constant being 0.1 eV/Å² stiffer or softer, and a permittivity is given as over a value where a direction that carries a dipole is too flat to resolve. The permittivity between two fields is the change in electric displacement over the change in field, each applied to the relaxed cell. An axis's soft mode is the lowest transverse vibration that gives at least a tenth of the ions' permittivity along it, or else the one that gives most. Where several give about a tenth, a slight change in the forces can change which that is. A negative frequency is an imaginary one. A polar distortion is one that allows a polarisation which the ions on their ideal sites wouldn't, and may be only a dopant's off-centring. Shifts are from the nearest ideal sites, less the anions' mean shift. Their polarisation has no part from the electrons, and includes that of the atoms that move around a dopant or vacancy, which isn't ferroelectricity. Space groups hold within 0.012 Å, and coordinations are Hoppe's effective ones. A cell's framework is the bonds of the cations on Mg's sites, up to 1.3 times each one's mean length. The cell counts as its phase while it keeps most of the ideal framework's bonds, gains few others, and keeps roughly its shape, so it may be tilted, distorted, or rebuilt around a dopant.", "known_errors": ["Against measurements, where the first method is judged by marks that were set beforehand. In these checks alone, a cell with any polar distortion counts as having a 1/ε of 0, since none of the measured crystals is ferroelectric.", "1/ε of rock-salt oxides at room temperature, in r²SCAN+rVV10, PBEsol and the LDA: 4 values are off by a mean 20%, 32% and 29%, or with signs −18%, −32% and −27% (mark 20%). That passes.", "1/ε between undoped oxides or their axes, in r²SCAN+rVV10, PBEsol and the LDA: 20 changes are off by 23%, 24% and 26% of their mean size (mark 50%); the sign is right in 20, 20 and 20 of 20 (mark 80%). That passes. Scored again afterwards, with each polar cell's own permittivity: 20 changes are off by 24%, 26% and 26% of their mean size; the sign is right in 20, 19 and 20 of 20.", "1/ε with doping or alloying, in rutile, perovskites and MgO, where Al in rutile has only a sign, in r²SCAN+rVV10, PBEsol and the LDA: 7 changes are off by 132%, 122% and 136% of their mean size (mark 50%); the sign is right in 8, 5 and 7 of 10 (mark 80%). That misses. Scored again afterwards, with each polar cell's own permittivity: 7 changes are off by 62%, 72% and 63% of their mean size; the sign is right in 8, 6 and 7 of 10.", "The permittivity in a field has no check against measurements for such oxides.", "Undoped oxides' soft modes at room temperature, in r²SCAN+rVV10, PBEsol and the LDA: 11 values are off by a mean 17%, 27% and 15%, or with signs −14%, −27% and −9% (mark 15%). That misses.", "Undoped oxides' lattice constants at room temperature, in r²SCAN+rVV10, PBEsol and the LDA: 12 values are off by a mean 0.2%, 0.3% and 1.2%, or with signs −0.2%, −0.3% and −1.2% (mark 0.5%). That passes.", "Undoped oxides' optical permittivity, which for the first method is PBEsol's on its structure, in r²SCAN+rVV10, PBEsol and the LDA: 7 values are off by a mean 15%, 16% and 15%, or with signs 15%, 16% and 15% (mark 10%). That misses.", "Undoped oxides' gaps, mostly optical ones, in HSE06, the dielectric-dependent hybrid, r²SCAN+rVV10, PBEsol and the LDA: 18 values are off by a mean 8%, 6%, 29%, 42% and 40%, or with signs −2.6%, 3.0%, −29%, −42% and −40% (mark 10%); 11 changes are off by 38%, 20%, 38%, 48% and 43% of their mean size (mark 50%); the sign is right in 10, 11, 10, 9 and 10 of 11 (mark 80%). That passes.", "Measured films of about Mg₁₃Be₃O₁₆ have a permittivity of 18 (Lee and others), nearly twice MgO's, which this method misses: r²SCAN+rVV10 gives about 9.6, against MgO's 9.5.", "A finer k-mesh moved a soft mode's force constant by up to 0.1 eV/Å² in rutile, anatase and SrTiO₃, which is about 3% of a permittivity of 100, and 30% of one of 1,000. Equivalent axes can differ by as much. Four cases were repeated whole on finer meshes, which moved their gaps by under 1%.", "In the first 63 repeats in Quantum ESPRESSO, with other potentials, PBEsol's 1/ε differed by a median 3%. Soft crystals differed more: KTaO₃'s permittivity was about 330 here and 2,500 there, and BaO's 109 and 75.", "A doped cell is one arrangement, and not an average over them. So the arrangement, and the cell's shape, can decide the sign of a change, and of a trend with the share.", "The learned potential slightly favours polar forms. Of the first 135 cells that were searched again from another seed, two ended lower, by 1 and 4 meV per formula unit. "], "static_permittivity_along_a_b_c": {"r²SCAN+rVV10": [10.8, 10.8, 11.3], "PBEsol": [11.5, 11.5, 12.1], "LDA": [10.9, 10.9, 11.3]}, "mean_static_permittivity": {"r²SCAN+rVV10": 10.9, "PBEsol": 11.7, "LDA": 11.0}, "optical_permittivity_along_a_b_c": {"PBEsol on the r²SCAN+rVV10 structure": [3.3, 3.3, 3.29], "PBEsol": [3.31, 3.31, 3.31], "LDA": [3.26, 3.26, 3.26]}, "along c (the most polarisable axis in PBEsol)": {"static_permittivity's_numerical_range": {"r²SCAN+rVV10": [11.2, 11.4], "PBEsol": [11.9, 12.2], "LDA": [11.2, 11.4]}, "permittivity_between_fields_of_±1_MV_per_cm": {"r²SCAN+rVV10": 11.3, "PBEsol": 12.0, "LDA": 11.3}, "polarisation_gained_in_each_field_uC_per_cm2": {"r²SCAN+rVV10": [0.91, 0.91], "PBEsol": [0.98, 0.98], "LDA": [0.91, 0.91]}, "energy_stored_in_each_field_J_per_cm3": {"r²SCAN+rVV10": [0.45, 0.45], "PBEsol": [0.49, 0.49], "LDA": [0.45, 0.45]}}, "soft_mode_along_a_b_c_per_cm": {"r²SCAN+rVV10": [265, 265, 290], "PBEsol": [252, 252, 277], "LDA": [265, 265, 288]}, "its_share_of_the_ions'_permittivity": {"r²SCAN+rVV10": [0.15, 0.15, 0.41], "PBEsol": [0.16, 0.16, 0.41], "LDA": [0.15, 0.15, 0.41]}, "the_cell's_lowest_and_highest_optical_vibration_per_cm": {"PBEsol": [148, 695]}, "gap_eV": {"r²SCAN+rVV10": 5.55, "PBEsol": 4.5, "LDA": 4.84, "HSE06": 6.46, "dielectric-dependent hybrid": 7.75}, "dielectric-dependent_hybrid's_share_of_exact_exchange": 0.303, "space_group": {"r²SCAN+rVV10": "I4/mmm", "PBEsol": "I4/mmm", "LDA": "I4/mmm"}, "a_b_c_A": {"r²SCAN+rVV10": [4.212, 4.212, 4.25], "PBEsol": [4.233, 4.233, 4.273], "LDA": [4.186, 4.186, 4.223]}, "angles_deg": {"r²SCAN+rVV10": [90.0, 90.0, 90.0], "PBEsol": [90.0, 90.0, 90.0], "LDA": [90.0, 90.0, 90.0]}, "volume_per_formula_unit_A3": {"r²SCAN+rVV10": 18.85, "PBEsol": 19.14, "LDA": 18.5}, "mean_polar_shift_of_Mg_along_a_b_c_A": {"r²SCAN+rVV10": [0.0, 0.0, 0.0], "PBEsol": [0.0, 0.0, 0.0], "LDA": [0.0, 0.0, 0.0]}, "what_explains_them_in_r²SCAN+rVV10": {"by_element": {"Mg": {"mean_bond_A": 2.099, "shortest_bond_A": 1.973, "coordination": 5.8, "largest_shift_A": 0.14, "mean_PBEsol_born_charge_along_a_b_c_e": [1.99, 1.99, 1.99]}, "Hf": {"mean_bond_A": 2.064, "shortest_bond_A": 2.037, "coordination": 6.0, "largest_shift_A": 0.0, "mean_PBEsol_born_charge_along_a_b_c_e": [4.65, 4.65, 4.43]}, "O": {"largest_shift_A": 0.13, "mean_PBEsol_born_charge_along_a_b_c_e": [-2.03, -2.03, -2.02]}}, "framework's_bonds": {"ideal": 90, "lost": 0, "new": 0}, "valence_edge": {"over_the_mean_potential_at_the_oxygen_cores_eV": 121.42, "elements'_shares": {"O": 0.97}}, "conduction_edge": {"over_the_mean_potential_at_the_oxygen_cores_eV": 126.97, "elements'_shares": {"O": 0.44, "Mg": 0.41, "Hf": 0.15}}}, "changes": {"from": "rock-salt MgO, stress-free", "1000 over the mean static permittivity": {"r²SCAN+rVV10": -14.4, "PBEsol": -13.7, "LDA": -15.4, "methods_agree_on_the_sign": "yes"}, "the permittivity between fields of ±1 MV/cm along the most polarisable axis": {"r²SCAN+rVV10": 1.83, "PBEsol": 1.9, "LDA": 1.9, "methods_agree_on_the_sign": "yes"}, "the gap, in eV": {"r²SCAN+rVV10": -0.2, "PBEsol": -0.15, "LDA": -0.2, "HSE06": -0.2, "dielectric-dependent hybrid": -0.36, "methods_agree_on_the_sign": "yes"}}, "r²SCAN+rVV10_structure": {"cell_A": [[4.212, 4.212, 4.25], [4.212, 4.212, -4.25], [-4.212, 4.212, -4.25]], "fractional_positions": {"Mg": "0.2386 0.0102 0.7511; 0.9875 0.2614 0.2489; 0.0000 0.0000 0.0000; 0.2385 0.2615 0.9770; 0.0125 0.7386 0.7511; 0.4898 0.2614 0.7511; 0.2386 0.5125 0.2489; 0.2385 0.7385 0.5000; 0.7614 0.9898 0.2489; 0.7615 0.2615 0.5000; 0.7614 0.4875 0.7511; 0.5102 0.7386 0.2489; 0.5000 0.5000 0.0000; 0.7615 0.7385 0.0230", "Hf": "0.5000 0.0000 0.5000", "O": "0.0000 0.0000 0.5000; 0.0000 0.2342 0.7658; 0.0000 0.5000 0.0000; 0.5000 0.0000 0.0000; 0.2532 0.0000 0.2532; 0.5000 0.5000 0.5000; 0.0000 0.7658 0.2342; 0.2658 0.5000 0.7658; 0.2604 0.2396 0.5000; 0.5000 0.2468 0.2532; 0.7468 0.0000 0.7468; 0.5000 0.7532 0.7468; 0.2500 0.7500 0.0000; 0.7342 0.5000 0.2342; 0.7500 0.2500 0.0000; 0.7396 0.7604 0.5000"}}, "run_times": ["a search with the learned potential PET-MAD (31 atoms): 60 s on 16 vCPUs (Intel Xeon).", "PBEsol relaxation in VASP, 3 runs (31 atoms): 77 to 116 s each on 32 vCPUs (AMD EPYC, Intel Xeon).", "PBEsol forces on displaced atoms in VASP, 2 runs (31 atoms): 374 to 539 s each on 32 vCPUs (AMD EPYC, Intel Xeon).", "r²SCAN+rVV10 relaxation in VASP (31 atoms): 377 s on 32 vCPUs (AMD EPYC).", "PBEsol permittivity and Born charges by perturbation theory in VASP, 2 runs (31 atoms): 308 to 494 s each on 32 vCPUs (Intel Xeon).", "r²SCAN+rVV10 forces on displaced atoms in VASP, 2 runs (31 atoms): 386 to 425 s each on 32 vCPUs (AMD EPYC).", "r²SCAN+rVV10 relaxation under constant forces in VASP (31 atoms): 386 s on 32 vCPUs (AMD EPYC).", "r²SCAN+rVV10 levels on a fine mesh in VASP (31 atoms): 161 s on 32 vCPUs (AMD EPYC).", "PBEsol relaxation under constant forces in VASP (31 atoms): 200 s on 32 vCPUs (AMD EPYC).", "PBEsol levels on a fine mesh in VASP, 2 runs (31 atoms): 98 to 107 s each on 32 vCPUs (AMD EPYC, Intel Xeon).", "LDA relaxation in VASP (31 atoms): 163 s on 32 vCPUs (AMD EPYC).", "LDA forces on displaced atoms in VASP (31 atoms): 161 s on 32 vCPUs (Intel Xeon).", "LDA permittivity and Born charges by perturbation theory in VASP (31 atoms): 267 s on 32 vCPUs (Intel Xeon).", "LDA relaxation under constant forces in VASP (31 atoms): 79 s on 32 vCPUs (AMD EPYC).", "LDA levels on a fine mesh in VASP (31 atoms): 100 s on 32 vCPUs (Intel Xeon).", "HSE06 single point in VASP (31 atoms): 695 s on 32 vCPUs (Intel Xeon).", "dielectric-dependent hybrid single point in VASP (31 atoms): 882 s on 32 vCPUs (Intel Xeon)."]}